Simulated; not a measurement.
{"formula": "Hf4ZnAl", "space_group": "C2/m", "property": "electric field gradients and quadrupole couplings", "method": {"name": "r²SCAN", "program": "dft", "known_error": "In our tests on 74 crystals, 83 quadrupole couplings of various elements lay typically 10% from the measured ones, and within 25% four times in five, though small ones can be far off."}, "notes": ["The gradients are for atoms at rest. Vzz is the tensor's principal value of largest size. A coupling is the size of eQVzz/h, for the isotope's tabulated quadrupole moment Q (Stone, IAEA, INDC(NDS)-0833, 2021). A site's number counts its element's sites in the structure's order.", "Spin–orbit coupling is left out, which can move the gradients at and beside Hf. In our tests it moved some heavy elements' by next to nothing, and Bi's in Bi₂Se₃ by over half."], "caution": "Some of these results are doubtful; see the notes after them.", "values": {"sites": {"Hf1": {"Vzz_1e21_V_per_m2": 8.16, "asymmetry": 0.31, "isotope": "177Hf", "quadrupole_coupling_size_MHz": 665, "highest_NQR_line_MHz": 141}, "Hf2": {"Vzz_1e21_V_per_m2": 5.87, "asymmetry": 0.66, "isotope": "177Hf", "quadrupole_coupling_size_MHz": 479, "highest_NQR_line_MHz": 97.8}, "Zn": {"Vzz_1e21_V_per_m2": 1.88, "asymmetry": 0.8, "isotope": "67Zn", "quadrupole_coupling_size_MHz": 5.55, "highest_NQR_line_MHz": 1.52}, "Al": {"Vzz_1e21_V_per_m2": 0.61, "asymmetry": 0.61, "Vzz_axis": "along b", "isotope": "27Al", "quadrupole_coupling_size_MHz": 2.16, "highest_NQR_line_MHz": 0.61}}}, "structure": {"cell": {"a": 11.437, "b": 3.292, "c": 6.616, "beta": 106.78}, "sites": [["Hf", "4i", 0.3381, 0, 0.6752], ["Hf", "4i", 0.3423, 0, 0.1644], ["Zn", "2a", 0, 0, 0], ["Al", "2c", 0, 0, 0.5]], "relaxed_in": "r²SCAN", "starting_structure": "a calculated one from the Alexandria database"}, "ground_state": {"method": "r²SCAN", "program": "dft", "energy_above_hull_meV_per_atom": 31, "magnetic_order": "none"}, "notes_on_the_results": {"notes": ["By Löwdin's projections, Al's p orbital along the axis of Vzz holds 0.81 electrons, and the two across it 0.95 each on average. These counts move charge from anions to cations, so they compare only between sites with like neighbours, and to about 0.03 electron. In our tests an imbalance of under 0.2 electron followed the gradient poorly.", "At Hf1, Hf2 and Zn, a coarser mesh of k-points may change the gradient by up to a quarter, or by 0.04 × 10²¹ V/m² where it is small.", "Where the asymmetry is near 1, Vzz's sign and axis say little."]}, "run_times": {"this_property": ["r²SCAN single point with electric field gradients, 2 runs (6 atoms): 27 s (1,600 k-points) and 43 s (3,600 k-points) on 16 vCPUs (AMD EPYC).", "r²SCAN single point (6 atoms, 900 k-points): 21 s on 16 vCPUs (AMD EPYC).", "Together these used 24 vCPU-minutes."]}}